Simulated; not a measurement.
{"material": "amorphous Be₀.₉Ge₀.₁O₁.₁ on 4H-SiC", "family": "amorphous insulators on GaN and silicon carbide", "design": {"channel": "4H-SiC", "host": "Be", "guest": "Ge", "share": 0.1, "nitrogen": 0}, "what": "band alignment of amorphous Be₀.₉Ge₀.₁O₁.₁ on 4H-SiC(0001)", "method": "The line-up is the mean of 10 stacks in r²SCAN, and the insulator's edges are the median of 6 vibrating cells in dielectric-dependent PBE0. All were quenched with the learned potential PET-MAD. The channel's edges are HSE06's, with spin–orbit coupling. The code is our DFT code, but for the channel's lattice and spin–orbit shift and the permittivity, which are VASP's. The interfaces are abrupt, with no interlayer. A stack has a gap if r²SCAN gives it over 0.3 eV at its one k-point. The others are averaged in, and the barriers are unsound if they are the majority. The optical permittivity is from r²SCAN in VASP.", "check_against_measurements": {"summary": "Barriers for holes were compared with 18 photoemission values from three groups, mostly of simple oxides on GaN. A change of insulator within one group's values was 0.63 eV off, against 1.03 eV for predicting no change, but among the metal oxides alone it was hardly better than predicting no change. Barriers for electrons failed the same check (1.6 eV off, no better than no change), and oxynitrides, the interface's own dipole and the other properties are unchecked.", "properties": {"barrier for holes": {"bar": "missed, with an error in a change of 0.63 eV, where 0.5 was allowed and predicting no change gives 1.03", "least_change_taken_as_resolved": "0.65 eV"}}, "failed": {"barrier for electrons": "an error in a change of 1.63 eV, against a bar of 0.50 and 1.60 for predicting no change"}}, "known_limit": "Against 12 measured cases on GaN and SiC, ten of this method's conduction edges were within about 0.8 eV, as often high as low. MgO's was about 3 eV too low, and that of an oxide of Al and Ti 1.5 eV too high. So a change in the barrier for electrons between insulators was no better than predicting none.", "caveats": ["By our own rule, a cell is partly crystallised if its cations' strongest Bragg peak is over half a perfect crystal's. Glassy ones have 0.15 to 0.4 of it, and some lie between.", "The hybrid's gaps of these glasses can miss those of real films by about 2 eV either way. Silica's is 9.9 eV against a measured 8.9 (Afanas'ev and Stesmans, 2000), and MgO's barriers on GaN are 2.3 eV for holes and 0.1 for electrons, against a measured 1.2 and 2.8 (Supardan and colleagues, 2019)."], "percent_of_stacks_with_a_gap": 50.0, "channel_gap_ev": 3.137, "values": {"electron_barrier_ev": 1.657, "hole_barrier_ev": 2.603, "insulator_gap_ev": 7.397, "density_g_cm3": 2.699, "optical_permittivity": 2.65}, "standard_errors_of_sampling": {"electron_barrier_ev": 0.225, "hole_barrier_ev": 0.157, "insulator_gap_ev": 0.212, "density_g_cm3": 0.039, "optical_permittivity": 0.025}, "partly_crystallised_but_counted_with_the_rest": {"stacks": "0 of 10", "cells_of_the_glass": "0 of 6"}, "definitions": "The barrier for holes is the channel's valence edge less the insulator's, and that for electrons is the insulator's conduction edge less the channel's. By our own rule, the glass's valence edge passes over one filled level for every 20 anions, which in oxides usually puts it 0.2 to 0.7 eV under the highest, and with nitrogen can put it further. Its conduction edge passes over up to as many empty levels that are spread over fewer than ten atoms.", "run_times": ["r²SCAN and HSE06 on the channel's crystal in our DFT code (8 atoms): 8 s on 16 vCPUs (Intel Xeon).", "melt, quench and vibrations of the glass with PET-MAD, 6 runs (145 atoms): 3,187 to 4,800 s each on 4 vCPUs (AMD EPYC).", "r²SCAN relaxation of the glass in our DFT code, 6 runs (145 atoms): 124 to 585 s each on 16 vCPUs (AMD EPYC, Intel Xeon).", "levels of the glass in our DFT code, once with HSE06 and twice with dielectric-dependent PBE0, 6 runs (145 atoms): 192 to 377 s each on 16 vCPUs (AMD EPYC, Intel Xeon).", "melt and quench of the insulator on the channel with PET-MAD, 10 runs (314 atoms): 1,521 to 2,587 s each on 16 vCPUs (AMD EPYC).", "r²SCAN relaxation of the stack in our DFT code, 10 runs (410 atoms): 165 to 643 s each on 16 vCPUs (AMD EPYC, Intel Xeon)."]}